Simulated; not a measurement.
{"formula": "AgRh5S8", "space_group": "F-43m", "property": "electric field gradients and quadrupole couplings", "method": {"name": "r²SCAN", "program": "dft", "known_error": "In our tests on 74 crystals, none a known magnet or with a U, 83 quadrupole couplings lay typically 10% from the measured ones, but small ones can be far off, and in four salts with nearly degenerate d orbitals Fe's Mössbauer splittings were mostly 1.6 to 3 times too large."}, "notes": ["The gradients are for atoms at rest. Vzz is the tensor's principal value of largest size. A coupling is the size of eQVzz/h, for the isotope's tabulated quadrupole moment Q (Stone, IAEA, INDC(NDS)-0833, 2021). A site's number counts its element's sites in the structure's order.", "The gradients are those of the magnetic state, whose order, uneven filling of the orbitals or slight distortion can give a site a gradient or an asymmetry that the structure's symmetry forbids. Where it makes a site's atoms differ, the largest is given. An NQR line leaves out the hyperfine field of that order, which would split it.", "The remaining notes are on the crystal's structure and ground state.", "r²SCAN can give a metal moments that are too large, or that the real one lacks, and can choose the wrong order."], "caution": "Some of these results are doubtful; see the notes after them.", "structure": {"cell": {"a": 9.978}, "sites": [["Ag", "4a", 0, 0, 0], ["Rh", "4c", 0.25, 0.25, 0.25], ["Rh", "16e", 0.626, 0.626, 0.626], ["S", "16e", 0.385, 0.385, 0.385], ["S", "16e", 0.8595, 0.8595, 0.8595]], "relaxed_in": "r²SCAN", "starting_structure": "a calculated one from the Alexandria database"}, "values": {"sites": {"Ag": {"Vzz_1e21_V_per_m2": 0.0}, "Rh1": {"Vzz_1e21_V_per_m2": 0.0}, "Rh2": {"Vzz_1e21_V_per_m2": -3.42, "asymmetry": 0.0}, "S1": {"Vzz_1e21_V_per_m2": 3.83, "asymmetry": 0.0, "Vzz_axis": "along ⟨111⟩ (towards a neighbouring Rh)", "isotope": "33S", "quadrupole_coupling_size_MHz": 6.43, "highest_NQR_line_MHz": 3.21}, "S2": {"Vzz_1e21_V_per_m2": -0.87, "asymmetry": 0.0, "Vzz_axis": "along ⟨111⟩ (towards a neighbouring Ag)", "isotope": "33S", "quadrupole_coupling_size_MHz": 1.46, "highest_NQR_line_MHz": 0.728}}}, "ground_state": {"method": "r²SCAN", "program": "dft", "energy_above_hull_meV_per_atom": 67, "magnetic_order": "ferromagnetic"}, "notes_on_the_results": {"notes": ["By Löwdin's projections, S1's p orbital along the axis of Vzz holds 1.42 electrons, and the two across it 1.52 each on average; S2's p orbital along the axis of Vzz holds 1.53 electrons, and the two across it 1.46 each on average. These counts move charge from anions to cations, so they compare only between sites with like neighbours, and to about 0.03 electron. In our tests an imbalance of under 0.2 electron followed the gradient poorly.", "At Rh2, a coarser mesh of k-points may change the gradient by up to a quarter, or by 0.04 × 10²¹ V/m² where it is small.", "The remaining notes are on the crystal's structure and ground state.", "The Rh ions lie on a symmetry axis and, by a rough count from the net moment, may have their d level partly filled. Uniform strains that split it led to no clearly lower state, but no run started from a Jahn–Teller distortion that alternates from ion to ion. So r²SCAN could have missed a gap that needs such a distortion, or an order of the orbitals or charges.", "The ground state leaves out spin–orbit coupling, which is strong on Rh, and can change or remove the moments, and with them the order and any gap."]}, "run_times": {"this_property": ["r²SCAN single point with electric field gradients (14 atoms, 9×9×9 k-mesh, spin-polarised): 37 s on 16 vCPUs (AMD EPYC).", "r²SCAN single point with electric field gradients (14 atoms, 7×7×7 k-mesh, spin-polarised): 58 s on 4 vCPUs (Intel Xeon).", "r²SCAN single point (14 atoms, 432 k-points, spin-polarised): 19 s on 16 vCPUs (AMD EPYC).", "Together these used 19 vCPU-minutes."]}}